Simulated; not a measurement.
{"formula": "(NH4)2VF5", "space_group": "Pnma", "property": "magnetic ordering temperature, exchange couplings and magnons", "method": {"name": "r²SCAN+U+rVV10 (U = 1 eV on V) fit to collinear orders' energies, with a classical Monte Carlo", "program": "The DFT code and UppASD 6.0.2", "known_error": "On oxides and fluorides with a U it was mostly too low, and came within a quarter of the measured ordering temperature for 7 of 9 in our first test but only 1 of 11 in a second, where it gave 0.1 to 2 times the measured one, and it was far too high for a ferromagnetic iodide."}, "notes": ["These values belong to the calculated collinear order, which may well not be the real one, and another order would have others.", "The couplings are from the energies of collinear orders, with the relaxed crystal held. 15 runs were made, in cells of up to 128 atoms. The k-meshes have 8 to 16 points.", "The magnons are from linear spin-wave theory without anisotropy.", "The Curie–Weiss temperature is much rougher than an ordering temperature, and can have the wrong sign where couplings compete.", "A coupling's neighbours are the number of such pairs that an atom of its first site has, on average.", "With the same couplings, quantum spins S would have mean-field and Curie–Weiss temperatures (S + 1)/S times as large as these classical ones.", "With a U the couplings and magnons may still be too strong. Classical spins order too low, which can hide that in the temperature.", "The remaining notes are on the crystal's structure and ground state.", "In our tests on oxides, the gap in r²SCAN with a U missed measured ones by 0.5 eV on average, and was about as often too wide as too narrow.", "r²SCAN+U+rVV10 can choose the wrong magnetic order, or give one to a crystal that really has none."], "caution": "Some of these results are doubtful; see the notes after them.", "values": {"neel_temperature_K": 0.6, "mean_field_temperature_K": 3.8, "curie_weiss_temperature_K": -3.5, "model_keeps_the_order": true, "magnon_bandwidth_meV": 0.99, "fastest_magnon_speed_km_per_s": 0.54, "slowest_magnon_speed_km_per_s": 0.07, "mean_spins_with_what_they_induce_μB": {"V": 2.0}, "chief_couplings": [{"pair": "V–V", "distance_Å": 3.75, "neighbours": 2, "spins": "opposed", "J_meV": -0.48}, {"pair": "V–V", "distance_Å": 6.17, "neighbours": 2, "spins": "parallel", "J_meV": 0.01}, {"pair": "V–V", "distance_Å": 6.35, "neighbours": 4, "spins": "parallel", "J_meV": 0.0}, {"pair": "V–V", "distance_Å": 7.22, "neighbours": 4, "spins": "opposed", "J_meV": 0.0}, {"pair": "V–V", "distance_Å": 7.37, "neighbours": 8, "spins": "opposed", "J_meV": 0.0}, {"pair": "V–V", "distance_Å": 7.5, "neighbours": 2, "spins": "parallel", "J_meV": 0.0}]}, "structure": {"cell": {"a": 6.166, "b": 7.502, "c": 11.095}, "sites": [["N", "4c", -0.0037, 0.25, 0.3654], ["N", "4c", 0.438, 0.25, 0.7984], ["H", "4c", 0.0661, 0.25, 0.642], ["H", "4c", 0.1594, 0.25, 0.3805], ["H", "4c", 0.2984, 0.25, 0.8491], ["H", "4c", 0.4686, 0.25, 0.2257], ["H", "8d", 0.0721, 0.6369, 0.5979], ["H", "8d", 0.0517, 0.637, 0.2461], ["V", "4a", 0, 0, 0], ["F", "4c", 0.1045, 0.25, 0.9723], ["F", "8d", 0.0936, 0.5467, 0.8388], ["F", "8d", 0.2184, 0.0567, 0.5599]], "relaxed_in": "r²SCAN+U+rVV10 (U = 1 eV on V)", "starting_structure": "a measured one from the Crystallography Open Database"}, "ground_state": {"method": "r²SCAN+U+rVV10", "program": "dft", "energy_above_hull_meV_per_atom": 0, "magnetic_order": "antiferromagnetic", "kind_of_order_is_decided_in_this_method": false}, "notes_on_the_results": {"notes": ["They are fitted to E = −Σ J e·e over pairs of unit vectors, so a positive J favours parallel spins. There are 7 couplings, out to 7.5 Å, which take in those of longer bonds. The fit misses the energies by 0.00 meV per spin, where those energies span 0.97 meV per spin.", "All of one atom's couplings add up to: V +0.97 meV. In such a sum each counts as positive where it favours this order. In the model, parallel spins lie 0.95 meV per spin above this order, with the structure held.", "In the model this order is stable against every small turn, so no spiral, canting or other order lies lower.", "In one direction its order has next to no stiffness, since its layers or chains are hardly coupled or since couplings cancel, and a lone layer or chain of such spins never quite orders. So the Monte Carlo's figure is only an estimate: the temperature at which the order spreads across the finite sample that was simulated, or across one of its layers. Whether and where the real crystal orders would depend on its anisotropy and on quantum fluctuations, which are left out.", "The remaining notes are on the crystal's structure and ground state.", "The magnetic order is undecided, since the lowest states are too close to rank with confidence.", "The gap depends on the order: in r²SCAN+U+rVV10 and on the same k-points, another state, with a net moment of 1.0 μB per formula unit, has a gap that is 0.22 eV narrower."]}, "run_times": {"this_property": ["r²SCAN+U+rVV10 single point, 15 runs (spin-polarised): from 15 s (64 atoms, 16 k-points) to 44 s (128 atoms, 12 k-points) on 16 vCPUs (AMD EPYC), summing to 7.9 min.", "UppASD, classical Heisenberg Monte Carlo temperature scan with the model's ground state and spin waves (4 spins and 44 couplings per cell, supercells of some thousands of spins): 24 s on 16 vCPUs (AMD EPYC).", "Together these used 2.2 vCPU-hours."]}}